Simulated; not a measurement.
{"material": "amorphous Ni₄₈Zr₂₇P₂₅", "nominal_atomic_percent": {"Ni": 48.0, "P": 25.0, "Zr": 27.0}, "how_its_cells_were_made": "The learned potential PET-MAD-S 1.6 cooled 6 melts of about 100 atoms (starting temperature 2000 to 2300 K) at 22 to 25 K/ps, with its pressure corrected to DFT's, to 45% of their starting temperature, and then to 300 K in a few ps. VASP, in r²SCAN at one k-point, without spin, then relaxed each glass's atoms and volume at 0 K. So fast a quench leaves more disorder than a real glass has, and the composition may really crystallise or unmix.", "cell": "Number 5 of 6. One cell's values scatter about the glass's.", "atoms_in_the_cell": {"Ni": 46, "P": 24, "Zr": 26}, "structure": {"method": "A learned potential's quench, relaxed in r²SCAN by VASP.", "cubic_cell_side_angstrom": 11.083, "positions_angstrom": {"Ni": [[0.71, 10.37, 10.96], [10.45, 3.49, 9.7], [2.51, 3.76, 5.02], [5.92, 10.28, 10.67], [5.41, 4.36, 1.32], [6.09, 8.04, 0.28], [2.24, 10.39, 6.15], [6.1, 7.22, 7.2], [1.05, 6.59, 7.19], [2.37, 7.9, 5.41], [6.52, 3.74, 5.0], [6.37, 0.71, 6.93], [2.62, 9.88, 8.85], [2.38, 5.96, 3.77], [8.33, 2.91, 2.46], [4.62, 4.72, 6.02], [7.72, 3.05, 6.95], [2.16, 6.41, 0.25], [8.65, 7.37, 0.79], [6.08, 4.89, 7.98], [3.87, 6.46, 7.6], [8.65, 0.29, 7.79], [4.39, 0.11, 1.28], [5.77, 8.74, 4.05], [9.36, 1.93, 0.35], [0.05, 2.91, 4.72], [4.89, 8.41, 9.16], [1.66, 5.3, 9.1], [10.13, 5.57, 8.49], [2.53, 7.57, 9.16], [6.66, 4.36, 10.28], [1.56, 1.8, 6.32], [8.94, 3.77, 4.84], [1.26, 3.93, 2.77], [4.57, 4.57, 3.62], [9.99, 7.65, 7.1], [8.19, 2.28, 9.37], [1.22, 2.23, 8.7], [0.95, 4.16, 7.07], [4.4, 6.82, 5.01], [0.44, 0.37, 4.6], [4.73, 11.07, 8.69], [5.78, 0.83, 3.12], [0.67, 9.65, 2.47], [5.65, 2.46, 9.05], [6.86, 9.56, 8.39]], "P": [[0.03, 5.63, 10.64], [9.33, 7.37, 4.3], [6.78, 6.08, 0.74], [1.55, 8.64, 7.37], [10.3, 8.97, 0.98], [10.15, 4.1, 2.91], [6.14, 3.04, 3.0], [9.07, 9.16, 8.38], [9.8, 11.05, 5.86], [2.87, 0.78, 7.72], [8.26, 4.36, 8.73], [3.02, 5.02, 1.84], [2.62, 5.66, 6.0], [2.07, 7.99, 3.03], [4.41, 3.3, 10.66], [6.0, 10.72, 4.98], [2.19, 11.02, 1.48], [6.82, 0.57, 9.18], [1.91, 1.87, 4.09], [8.52, 0.71, 2.03], [5.54, 9.5, 1.9], [0.08, 1.38, 10.36], [5.59, 2.92, 6.89], [6.48, 6.98, 5.03]], "Zr": [[3.34, 3.55, 8.03], [4.6, 7.01, 2.38], [8.92, 4.5, 0.41], [0.03, 5.49, 5.04], [4.52, 9.25, 6.69], [4.44, 5.98, 10.14], [7.9, 9.18, 5.96], [3.34, 10.13, 3.66], [0.23, 10.81, 8.12], [0.12, 8.97, 4.96], [7.75, 5.54, 3.21], [3.56, 2.36, 2.18], [11.02, 6.66, 2.06], [8.31, 5.71, 6.44], [7.99, 1.36, 4.72], [0.13, 1.41, 2.13], [6.44, 1.71, 0.56], [10.11, 2.54, 7.14], [3.02, 1.03, 10.36], [0.05, 7.97, 9.7], [8.08, 9.28, 2.53], [8.86, 10.55, 10.57], [1.63, 3.67, 0.03], [4.2, 1.54, 5.39], [3.31, 8.95, 0.16], [7.57, 7.11, 9.3]]}}, "density": {"method": "The volume that VASP's r²SCAN gave after the learned potential's quench.", "known_error": "Against 31 measured amorphous metals it was 3% high on average, and its root-mean-square error in a change was 9%.", "g_per_cm3": 7.09}, "resistivity": {"method": "Calculated by the Kubo–Greenwood formula, in r²SCAN without spin, by our plane-wave PAW DFT code, at 500 eV on a shifted 3×3×3 mesh. The formula's delta function is broadened to a half-width of 0.1 eV at 1/e of its height. The conductivity is averaged over the axes. The structure is VASP's relaxed one, with no thermal motion, so the temperature enters only by the Fermi function. Spin–orbit coupling, localisation beyond the cell, and a real sample's impurities, voids and surfaces are left out.", "known_error": "It narrowly missed our bar on 93 measured amorphous metals with under 40% of Mn, Fe and Co. It was about 10% low on average, and the root-mean-square error of the logarithm was 26% (32% among films), against 53% for one constant. By a split made afterwards, the 71 that are based on transition metals give 21% against 28%, with 83% of clearly different pairs in the right order, where our bar is 85%. All ten that measure over 300 µΩ cm came out at 0.4 to 0.7 of that. Only one of the 93 held nitrogen, and none was a boride or phosphide of an early transition metal.", "cautions": ["Some of these results are doubtful; see the notes after them."], "at_300_k_microohm_cm": 219.0, "at_other_broadenings_microohm_cm": {"0.05 eV": 223.0, "0.2 eV": 211.0, "0.4 eV": 204.0}, "notes_on_the_results": {"cautions": ["In this cell, the program found no broadening at which the conductivity is level at 300 K.", "The ten checked alloys that were calculated at over 200 µΩ cm came out at 0.5 to 1.4 of their measured values, and mostly too low."]}}, "density_of_states": {"method": "Our sums over the same levels, in r²SCAN without spin, by our plane-wave PAW DFT code, each broadened by exp(−x²/s²) with s = 0.15 eV, and counting both spins.", "known_error": "It wasn't checked against measurements. A measured Sommerfeld coefficient is larger than the bare one, by the electrons' coupling to vibrations and spins.", "at_the_fermi_level_per_ev_and_atom": 0.56}, "run_times": ["r²SCAN ground state and Kubo–Greenwood sums in our DFT code (96 atoms): 201 s on 16 vCPUs (AMD EPYC)."]}